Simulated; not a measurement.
{"formula": "Eu2MgSi2O7", "space_group": "P-42_1m", "property": "electric field gradients and quadrupole couplings", "method": {"name": "r²SCAN", "program": "dft", "known_error": "In our tests on 74 crystals, none a known magnet or with a U, 83 quadrupole couplings lay typically 10% from the measured ones, but small ones can be far off, and in four salts with nearly degenerate d orbitals Fe's Mössbauer splittings were mostly 1.6 to 3 times too large."}, "notes": ["The gradients are for atoms at rest. Vzz is the tensor's principal value of largest size. A coupling is the size of eQVzz/h, for the isotope's tabulated quadrupole moment Q (Stone, IAEA, INDC(NDS)-0833, 2021). A site's number counts its element's sites in the structure's order.", "Spin–orbit coupling is left out, which can move the gradients at and beside Eu. In our tests it moved some heavy elements' by next to nothing, and Bi's in Bi₂Se₃ by over half.", "We haven't compared a gradient at Eu with measurement, so the known error doesn't cover it.", "The gradients are those of the magnetic state, whose order, uneven filling of the orbitals or slight distortion can give a site a gradient or an asymmetry that the structure's symmetry forbids. Where it makes a site's atoms differ, the largest is given. An NQR line leaves out the hyperfine field of that order, which would split it.", "The remaining notes are on the crystal's structure and ground state.", "r²SCAN can make the volume of a compound of divalent Eu 5% too small.", "r²SCAN puts europium's filled 4f states too high, so the real gap may be much wider than r²SCAN's.", "r²SCAN can choose the wrong magnetic order, or give one to a crystal that really has none."], "caution": "The crystal's structure or ground state is in some doubt; see the notes after the results.", "values": {"sites": {"Eu": {"Vzz_1e21_V_per_m2": -12.2, "asymmetry": 0.05, "isotope": "151Eu", "quadrupole_coupling_size_MHz": 266, "highest_NQR_line_MHz": 79.7}, "Mg": {"Vzz_1e21_V_per_m2": 1.34, "asymmetry": 0.0, "Vzz_axis": "along c", "isotope": "25Mg", "quadrupole_coupling_size_MHz": 6.42, "highest_NQR_line_MHz": 1.93}, "Si": {"Vzz_1e21_V_per_m2": 3.6, "asymmetry": 0.68}, "O1": {"Vzz_1e21_V_per_m2": 6.62, "asymmetry": 0.31, "isotope": "17O", "quadrupole_coupling_size_MHz": 4.1, "highest_NQR_line_MHz": 1.21}, "O2": {"Vzz_1e21_V_per_m2": 3.74, "asymmetry": 0.02, "isotope": "17O", "quadrupole_coupling_size_MHz": 2.31, "highest_NQR_line_MHz": 0.694}, "O3": {"Vzz_1e21_V_per_m2": 4.26, "asymmetry": 0.15, "isotope": "17O", "quadrupole_coupling_size_MHz": 2.64, "highest_NQR_line_MHz": 0.787}}}, "structure": {"cell": {"a": 7.999, "c": 5.15}, "sites": [["Eu", "4e", 0.1644, 0.6644, 0.4912], ["Mg", "2a", 0, 0, 0], ["Si", "4e", 0.3608, 0.8608, 0.0557], ["O", "2c", 0, 0.5, 0.8395], ["O", "4e", 0.359, 0.859, 0.744], ["O", "8f", 0.0795, 0.1896, 0.801]], "relaxed_in": "r²SCAN", "starting_structure": "a measured one from the Crystallography Open Database"}, "ground_state": {"method": "r²SCAN", "program": "dft", "energy_above_hull_meV_per_atom": 0, "magnetic_order": "ferromagnetic", "kind_of_order_is_decided_in_this_method": false}, "notes_on_the_results": {"notes": ["The remaining notes are on the crystal's structure and ground state.", "The magnetic order is undecided, since the lowest states are too close to rank with confidence.", "The gap depends on the order: in r²SCAN and on the same k-points, another state, with opposed spins and no net moment, has a gap that is 0.12 eV wider."]}, "run_times": {"this_property": ["r²SCAN single point with electric field gradients (24 atoms, 128 k-points, spin-polarised): 46 s on 16 vCPUs (AMD EPYC)."]}}